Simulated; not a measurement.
{"formula": "SrF2", "space_group": "Fm-3m", "property": "the elastic constants, and the bulk, shear and Young's moduli", "method": {"name": "small strains, starting from the crystal as relaxed in r²SCAN+D3", "program": "our DFT code", "run_in": "r²SCAN+D3", "as_run": ["Our DFT code strained the relaxed crystal, in r²SCAN+D3."], "in_general": "The cell is strained slightly along each independent direction, its atoms are relaxed, and the elastic constants are read from the stresses, in the ground state's own method and magnetic order. The moduli are Hill's means for a dense polycrystal at 0 K. They say how a perfect crystal gives at first, and nothing of when it yields or breaks. Our DFT code, VASP or ABINIT gives the forces and stresses, and our own scripts fit the constants to them. Outside our DFT code they also relax the atoms, and they correct VASP's stress for its cutoff."}, "notes": ["Our DFT code strained the relaxed crystal, in r²SCAN+D3."], "structure": {"cell": {"a": 5.772}, "sites": [["Sr", "4a", 0, 0, 0], ["F", "8c", 0.25, 0.25, 0.25]], "relaxed_in": "r²SCAN+D3", "starting_structure": "a measured one from the Crystallography Open Database"}, "values": {"bulk_modulus_in_GPa": 76, "shear_modulus_in_GPa": 36, "Young's_modulus_in_GPa": 93}, "notes_on_the_results": {"notes": ["Elastic constants in GPa (atoms relaxed under strains of about 1%): C₁₁ = 130, C₁₂ = 49.6, C₄₄ = 33.5.", "A polycrystal, by Hill's mean: bulk modulus 76.3 GPa, shear modulus 36.0 GPa, Young's modulus 93.3 GPa, Poisson's ratio 0.30."]}, "run_times": {"this_calculation": ["Our DFT code, r²SCAN+D3 relaxation in a fixed cell for the elastic constants, 2 runs (3 atoms, 7×7×7 k-mesh, 3 steps): 6 s each on 4 vCPUs (Intel Xeon)."]}}